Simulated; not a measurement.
{"step": "Hf(HBr)(NH)Br2* → Hf(NH)Br2* + HBr*", "face": "HfN(100)", "about": "Part of a network of reactions for the thermal atomic layer deposition of HfN on itself. The slab was cut from the crystal at rev-vdW-DF2's lattice (a = 4.529 Å), and is 6.9 Å thick, with its lowest 50% of atoms held and Hf and N outermost. In rev-vdW-DF2 it had the lowest surface energy of 6 endings with the film's own formula, of 6 low-index faces that aren't polar, each in its smallest cell. In rev-vdW-DF2's tests of this slab with Cl, CO and an adatom, a finer k-mesh than the energies' moved an energy of adsorption by up to 0.02 eV (1.1%), a wider cell (where the site was the same) by 0.01 eV (0.6%), and more held layers by 0.07 eV (3.0%), where the percentages are of those energies' mean size. Its low work function can bring the program's warning of density in the vacuum, but 7.5 Å more vacuum moved the energies of NH₃, NH₂ and Br by at most 0.001 eV (0.1% of their binding). Vibrations are taken on a rigid slab, so by the reduced mass the stretch of a bond to one of its N, other than H's, can be a quarter or more too low.", "method": "Plane-wave PAW DFT in our DFT code. rev-vdW-DF2 made the structures and vibrations, from starts that learned potentials proposed, and r²SCAN+rVV10, optB88-vdW and RPBE are single points on those structures. optB88-vdW is close kin to rev-vdW-DF2, so their agreement shows little, and RPBE has no dispersion, so it binds large fragments too weakly. A star marks what is adsorbed. Each fragment is alone in its cell on a clean face, where a film that grows is crowded and rough. Energies are electronic, with no zero-point energy unless they say so. The slab is Hf40N40, with its lowest 40 atoms held, in a cell of 1.03 nm² by 25 Å, with a dipole correction. Its k-mesh is 2×2 shifted for structures and 3×3 for energies, which are extrapolated from a Gaussian smearing of 0.2 eV. Each energy had a search for lower electronic states. rev-vdW-DF2's also tested for a magnet, and the other methods have spin only where it found one. Wavenumbers are with the slab held still, so by the reduced mass the stretch of a bond to one of its atoms is too low, by up to about half where that atom is much the lighter. Reactants and products are each at their lowest found, and apart, from runs that aren't among those timed here. Atoms count as bonded within 1.22 times the sum of their covalent radii plus 0.1 Å, and hollows of different stacking aren't told apart.", "search": "The learned potential PET-MAD began 18 scans and 40 guesses with the bonds half made, and refined the lowest, which it also tried at 24 other places. Another learned potential climbed from 32 copies of the lowest tops. DFT tried 3 of the lowest paths, and a lower one may exist. Moves between sites and conformers are taken to be faster than the step. One calculator jumped between all these structures, which is the likely cause of any warning on its trajectory's energy.", "known_errors": ["Against 15 barriers of small molecules on Ru, Rh, Ir and NiAl, derived from measurements (three are those of functionals that match molecular beams, one of them RPBE), the mean absolute error was 0.41 eV (46% of the mean size) in rev-vdW-DF2, 0.50 (55%) in r²SCAN+rVV10, 0.35 (39%) in optB88-vdW and 0.16 (18%) in RPBE. On average rev-vdW-DF2 put the 7 from the gas 0.56 eV (77%) too low, the 5 splittings on the surface 0.29 eV (31%) too low and the 3 recombinations 0.28 eV (22%) too high. In rev-vdW-DF2, 29 differences between them of over 0.2 eV (0.87 on average) were 58% off, and 86% had the right sign. So rev-vdW-DF2 missed our pass mark (0.2 eV and 25%, with differences under 50% off and 85% right in sign). RPBE met it. Trends between faces are barely tested. No measured case had a halogen, a precursor or a large ligand, or was on Mo or a silicide.", "In all 26 whole reactions that were checked against tabulated enthalpies (of metal halides, carbonyls and RuO₄), all four methods put the way from the gaseous precursor to the film too far uphill, by a mean 1.6 to 1.9 eV a molecule (47% to 57% of the mean size). Their spread doesn't show this error, and how it's shared among the steps is unknown.", "A random 162 steps were searched again on PET-MAD alone, about three times as hard and from another seed. In rev-vdW-DF2 its top was over 0.1 eV lower (about 14% of a typical barrier) in 24, and that much higher in 11. Only 10 of the lower ones were converged saddles that lead to the products, and those were at most 0.5 eV lower.", "As a test of the program alone, VASP made r²SCAN+rVV10 single points on the same structures for 1099 steps of smaller fragments without spin. Its barriers differed from our DFT code's by a mean 0.004 eV (0.6% of their mean size), and by at most 0.03."], "outcome": "The top is a saddle that was converged on DFT's forces, with a negative curvature along its mode. DFT relaxations from its two sides gave the structures before and after it. Those could stop at 0.05 eV/Å, so either may be a shelf and no true minimum.", "top_above_the_reactants_eV": {"rev-vdW-DF2": 0.12, "r²SCAN+rVV10": 0.14, "optB88-vdW": 0.09, "RPBE": 0.02, "range": "0.12 eV, of values near zero (0.05 eV without RPBE)"}, "rates": {"about": "By transition-state theory, at kT/h over the highest in free energy of the top and the two sides, with no tunnelling, diffusion or count of equivalent paths. Where two fragments meet, a constant is per site, and is to be multiplied by both coverages. The adsorbate's atoms vibrate harmonically on a rigid slab, with imaginary modes and those under 50 cm⁻¹ raised to that, which understates the entropy of what is loosely bound.", "°C": [200, 300, 400], "forward": {"rev-vdW-DF2_zero_point_change_to_the_top_eV": 0.02, "rev-vdW-DF2_prefactor_over_the_top_at_300_°C_per_s": "3.7e+12", "log10_rate_constant_per_s": {"rev-vdW-DF2": [11.1, 11.3, 11.5], "r²SCAN+rVV10": [10.9, 11.2, 11.4], "optB88-vdW": [11.4, 11.6, 11.7], "RPBE": [12.1, 12.2, 12.3], "range": [1.2, 1.0, 0.9], "range_without_RPBE": [0.5, 0.4, 0.3]}}}, "in_rev-vdW-DF2": {"apart": {"Hf(HBr)(NH)Br2*": "Hf to 4 Hf and 1 N; Br to 1 Hf (×3); N to 1 Hf", "Hf(NH)Br2*": "Hf to 4 Hf and 1 N; Br to 1 Hf (×2); N to 1 Hf"}, "along_the_path": {"before": {"eV_against_the_top_on_the_structures_mesh": -0.12, "parting_Hf1–Br2_Å": 3.04, "bonded": "Hf to 4 Hf and 1 N; Br to 1 Hf (×3); N to 1 Hf"}, "top": {"eV_against_the_top_on_the_structures_mesh": 0.0, "parting_Hf1–Br2_Å": 3.84, "bonded": "Hf to 4 Hf and 1 N; Br to 1 Hf (×2); N to 1 Hf"}, "after": {"eV_against_the_top_on_the_structures_mesh": -3.28, "parting_Hf1–Br2_Å": 5.04, "bonded": "Hf to 4 Hf and 1 N; Br to 1 Hf (×3); H to 1 Hf; N to 1 Hf"}}, "at_the_top": {"bonds_to_the_slab_Å": {"Hf1–N(s)": [2.12], "Hf1–Hf(s)": [3.07, 3.23, 3.24, 3.34], "Br4–Hf(s)": [2.93], "Br5–Hf(s)": [2.91], "N6–Hf(s)": [2.12]}, "own_bonds_Å": {"Br2–H3": 1.5, "Hf1–Br4": 2.67, "Hf1–Br5": 2.6, "Hf1–N6": 1.96, "N6–H7": 1.02}, "bader_charge_e": -0.69, "bader_charges_e": {"Hf1": 1.79, "Br2": -0.3, "H3": 0.2, "Br4": -0.64, "Br5": -0.68, "N6": -1.42, "H7": 0.36}, "work_function_eV": {"clean": 2.87, "with_it": 3.06}, "d_band_centre_of_the_bonded_atoms_when_clean_eV": 1.44, "largest_move_of_a_slab_atom_Å": 0.2, "wavenumbers_cm-1": "36i 43 46 53 54 73 81 89 101 144 183 197 211 328 442 457 460 567 648 1859 3418", "structure_Å": "Hf1 0.00 0.00 2.18; Br2 -0.66 -3.72 2.89; H3 0.66 -3.01 2.97; Br4 2.15 -1.45 2.85; Br5 -2.43 0.67 2.83; N6 0.87 1.75 2.16; H7 1.00 2.41 2.93; Hf(s) 0.98 1.98 0.05; Hf(s) 2.02 -1.17 -0.06; Hf(s) -2.16 0.92 -0.06; Hf(s) -1.09 -2.19 -0.09; N(s) -0.05 -0.08 0.06"}}, "notes": ["HBr* has no energy, as it relaxed to Br* + H*.", "Past the top further bonds part, to give HfH(NH)Br2* + Br*, so the path doesn't end at the equation's products, and any backward rate follows only from detailed balance."], "doubts": ["Some of these results are doubtful; see the notes after them."], "notes_on_the_results": {"doubts": ["No minimum was found for HBr on this face, so the barrier leaves out the products. With HBr as a gas they lie 0.54 eV above the reactants in rev-vdW-DF2, and 0.42 eV above this top, so freeing it takes at least that much more."]}, "run_times": ["a search for a fragment's poses with the learned potential PET-MAD (87 atoms): 549 s on 16 vCPUs (Intel Xeon).", "a search for a step's saddles with the learned potential PET-MAD (87 atoms): 1,551 s on 16 vCPUs (Intel Xeon).", "rev-vdW-DF2 search for a saddle and its ends in our DFT code, with the learned potential PET-MAD choosing the steps, 2 runs (87 atoms): 1,938 to 2,663 s each on 16 vCPUs (AMD EPYC).", "rev-vdW-DF2 relaxation of a slab in our DFT code (80 atoms): 41 s on 16 vCPUs (AMD EPYC).", "rev-vdW-DF2 single point on a slab in our DFT code, with a search for lower electronic states, 3 runs (80 to 87 atoms): 50 to 641 s each on 16 vCPUs (AMD EPYC, Intel Xeon).", "r²SCAN+rVV10 single point on a slab in our DFT code, with a search for lower electronic states, 2 runs (80 to 87 atoms): 185 to 273 s each on 16 vCPUs (AMD EPYC).", "optB88-vdW single point on a slab in our DFT code, with a search for lower electronic states, 2 runs (80 to 87 atoms): 68 to 85 s each on 16 vCPUs (AMD EPYC).", "RPBE single point on a slab in our DFT code, with a search for lower electronic states, 2 runs (80 to 87 atoms): 60 to 70 s each on 16 vCPUs (AMD EPYC, Intel Xeon).", "searches for saddles and their ends with a learned potential, and not DFT (87 atoms): 9 s on one shared H100.", "rev-vdW-DF2 force constants of an adsorbate by finite differences in our DFT code, 2 runs (87 atoms): 520 to 799 s each on 16 vCPUs (AMD EPYC)."]}